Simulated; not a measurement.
{"formula": "ZrSiO4", "space_group": "I4_1/amd", "property": "relaxed structure and ground state", "method": {"name": "PBE", "program": "VASP 6.6.1", "in_general": "The crystal is relaxed with density functional theory in VASP, a plane-wave PAW code, using PBE, a GGA functional, with spin. DFT starts from a learned potential's guess (PET-MAD or PET-OMat) where that lies near the starting structure, and from the starting structure too where the guess goes far. A few collinear magnetic orders are tried wherever a moment survives, and the relaxation keeps the starting symmetry unless such an order lowers it. All this is at 0 K, for perfectly ordered crystals, without zero-point energy, spin–orbit coupling, a Hubbard U or long-range dispersion forces. VASP gives the energies, forces and stresses, and our own optimiser moves the atoms and the cell, with the stress corrected for the finite cutoff."}, "structure": {"origin_choice": 2, "cell": {"a": 6.679, "c": 6.024}, "sites": [["Zr", "4a", 0, 0.75, 0.125], ["Si", "4b", 0, 0.25, 0.375], ["O", "16h", 0, 0.0662, 0.1946]], "relaxed_in": "PBE", "starting_structure": "a measured one from the Crystallography Open Database", "before_relaxation": {"space_group": "I4_1/amd", "origin_choice": 2, "cell": {"a": 6.614, "c": 5.985}, "sites": [["Zr", "4a", 0, 0.75, 0.125], ["Si", "4b", 0, 0.25, 0.375], ["O", "16h", 0, 0.0658, 0.1954]]}}, "values": {"volume_Å3_per_atom": 11.2, "density_g_per_cm3": 4.53, "formation_energy_eV_per_atom": -3.116, "band_gap_eV": 4.58, "least_direct_gap_eV": 4.79, "magnetic_order": "none"}, "measured": ["Measured at an unlisted temperature: a = 6.604 Å and c = 5.978 Å (Kolesov et al., European Journal of Mineralogy, 2001; COD 9005518). The relaxed volume is 3.1% larger. In the measured cell, the relaxed fractional coordinates put every atom within 0.01 Å of its measured place.", "The calculation began from the structure of COD 9002555 (Finch et al., American Mineralogist 86, 681, 2001)."], "notes_on_the_results": {"notes": ["Relaxed ZrSiO₄: space group I4_1/amd, 12 atoms in the primitive cell, 11.20 Å³ per atom, 4.53 g/cm³", "Neighbours: Zr has 8 O (4 at 2.15 and 4 at 2.28 Å). Si has 4 O at 1.64 Å [SiO₄ tetrahedron, angles 97 to 116°]. O has 1 Si at 1.64 Å and 2 Zr at 2.15 and 2.28 Å. The shortest Zr–Si distance is 3.01 Å, Zr–Zr 3.66 Å and Si–Si 3.66 Å.", "Formation energy: −3.116 eV per atom, from hcp Zr (space group P6_3/mmc), Si (space group Fd-3m) and O₂ molecules.", "Magnetism: no moments survive from a start with parallel spins.", "Band gap (PBE): 4.58 eV, indirect, from Γ to a point near k = (0.44, 0.39, 0.47). The least direct gap is 4.79 eV, at Γ. Here k is in the reciprocal axes of the conventional cell."]}, "run_times": {"this_calculation": ["VASP, PBE single point, 2 runs (12 atoms): 36 s (32 k-points, spin-polarised, light settings) and 44 s (192 k-points) on 16 vCPUs (AMD EPYC).", "The learned potential PET-OMat, finite-difference Hessian to precondition DFT's relaxation (12 atoms): 8 s on 4 vCPUs (AMD EPYC).", "VASP, PBE relaxation (12 atoms, 32 k-points, 3 steps): 42 s on 16 vCPUs (AMD EPYC).", "VASP, PBE single point with band energies (12 atoms, 4×4×4 k-mesh, bands at 77 k-points): 69 s on 16 vCPUs (AMD EPYC).", "Together these used 51 vCPU-minutes."]}}